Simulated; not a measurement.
{"formula": "MgCdS2", "space_group": "P3m1", "property": "Bader charges", "method": {"name": "r²SCAN, with Bader's analysis of the density", "program": "our DFT code", "known_error": "In our tests on over 100 crystals, our DFT code's and VASP's mean charges of an element differed by 0.01 e in the median, and by about 0.3 e at most, in perchlorates, where our DFT code's match a calculation with all the electrons."}, "notes": ["Sites are numbered by element in the order of the structure's list, and are given only where an element's atoms differ by 0.05 e or more.", "A Bader charge is not an oxidation state: in a salt it's usually smaller, and in an alloy it also counts how the atoms share the space.", "Our own script averages the atoms' charges, and gives any maximum of the density on a bond between two like atoms of a non-metal or metalloid to those atoms.", "The remaining notes are on the crystal's structure and ground state.", "The gap in r²SCAN is typically 20 to 30% too narrow, by our tests."], "structure": {"cell": {"a": 4.093, "c": 6.627}, "sites": [["Mg", "1a", 0, 0, 0], ["Cd", "1b", "1/3", "2/3", 0.4938], ["S", "1a", 0, 0, 0.6296], ["S", "1b", "1/3", "2/3", 0.1094]], "relaxed_in": "r²SCAN", "starting_structure": "a calculated one from the Open Quantum Materials Database"}, "values": {"mean_charges_e": {"Mg": 1.68, "Cd": 0.94, "S": -1.31}, "charges_of_unlike_sites_e": {"S1": -1.13, "S2": -1.49}, "mean_basin_volumes_Å3": {"Mg": 6.5, "Cd": 20.2, "S": 34.7}}, "ground_state": {"method": "r²SCAN", "program": "our DFT code", "energy_above_hull_meV_per_atom": 16, "magnetic_order": "none"}, "run_times": {"this_property": ["Our DFT code, r²SCAN single point with Bader charges (4 atoms, 450 k-points): 6 s on 4 vCPUs (AMD EPYC)."]}}